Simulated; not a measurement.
{"formula": "UFe4Al8", "space_group": "I4/mmm", "property": "orbital make-up of the electronic states", "method": {"name": "r²SCAN, with Löwdin's projections of the states", "program": "our DFT code", "known_error": "In our tests on 61 crystals, our DFT code and VASP agreed within 0.05 eV on a centre and 1 point on a share nine times in ten, but another choice of orbitals often changes a share by 10 to 60% of itself, and typically moves a centre by 0.1 eV, or by 0.3 for an early metal's d and 0.7 for a metal's p."}, "notes": ["Our DFT code projects the states on free atoms' orbitals, made orthogonal by Löwdin's method, and our own script averages over energy, so counts and shares are approximate.", "A shell's centre is the mean energy of the middle 80% of its filled states, over all its element's atoms, and its marks are the means around their 10% and 90% points. Its count includes its share of the bonds, so a formally empty shell has one too.", "Energies are from the Fermi level, and states are counted down to −12 eV, or −17 for U 6d and Al 3p. A shell may have gaps between its marks, so its centre is a mean and needn't be a level. Weight in a distant band can pull a mark far out, and the centre too.", "In reality the 5f states of U are much changed by spin–orbit coupling and by correlation, which are left out, so their figures are only a rough guide.", "Densities of states are of both spins, and are converged to about 5%, except beside narrow peaks and in dips. Those at the Fermi level are averaged over about 0.1 eV, so beside a steep edge they take in its tail.", "The rest of the states lies in shells that aren't named, such as most elements' outer s, or in no orbital, as between the atoms. Most metals' empty p shells aren't projected on, so their neighbours' counts and shares take in part of that weight.", "The d shell of U is wide enough to take in part of the neighbours' states, so its weight in the filled states and at the Fermi level can be too high.", "The remaining notes are on the crystal's structure and ground state.", "A partly filled 5f shell has several states in r²SCAN, and a calculation can end in one that is up to 0.1 eV per atom above the lowest, with another gap and another ranking of the magnetic orders. In our tests, r²SCAN's volumes for metals with moments on uranium ran from 4% too small to 7% too large.", "DFT can miss strong correlation in the 5f bands of uranium, so the real states at the Fermi level may be quite different.", "r²SCAN can give a metal moments that are too large, or that the real one lacks, and can choose the wrong order."], "caution": "The crystal's structure or ground state is in some doubt; see the notes after the results.", "values": {"filled_shells": {"U 6d": {"electrons_per_atom": 3.2, "centre_eV": -2.93, "lower_mark_eV": -6.6, "upper_mark_eV": -0.7}, "U 5f": {"electrons_per_atom": 2.9, "centre_eV": -0.59, "lower_mark_eV": -2.0, "upper_mark_eV": -0.2}, "Fe 3d": {"electrons_per_atom": 6.9, "centre_eV": -2.26, "lower_mark_eV": -4.2, "upper_mark_eV": -0.6}, "Al 3p": {"electrons_per_atom": 2.2, "centre_eV": -3.74, "lower_mark_eV": -7.9, "upper_mark_eV": -0.9}}, "states_at_the_fermi_level_per_eV_per_atom": 0.53, "mean_states_per_eV_per_atom_in_ranges_from_the_fermi_level": {"−1.5 to 0 eV": 0.78, "−0.3 to 0 eV": 0.59, "0 to 0.3 eV": 0.51, "0 to 1.5 eV": 0.63}, "shares_at_the_fermi_level_percent": {"Fe 3d": 41, "Al 3p": 26, "U 5f": 18, "U 6d": 5, "the rest": 10}, "states_at_the_fermi_level_per_eV_per_atom_of_its_element": {"U 6d": 0.36, "U 5f": 1.23, "Fe 3d": 0.72, "Al 3p": 0.22}}, "structure": {"cell": {"a": 8.767, "c": 4.975}, "sites": [["U", "2a", 0, 0, 0], ["Fe", "8f", 0.25, 0.25, 0.25], ["Al", "8i", 0.3443, 0, 0], ["Al", "8j", 0.278, 0.5, 0]], "relaxed_in": "r²SCAN", "starting_structure": "a calculated one from the Materials Project"}, "ground_state": {"method": "r²SCAN", "program": "our DFT code", "energy_above_hull_meV_per_atom": 0, "magnetic_order": "ferrimagnetic", "kind_of_order_is_decided_in_this_method": false}, "notes_on_the_results": {"notes": ["Within 1.5 eV of the Fermi level the density of states, per eV and atom and averaged over about 0.1 eV, is highest (1.12) at the upper end of that range. Within 1.5 eV of the Fermi level it is lowest (0.38) at +0.55 eV.", "The remaining notes are on the crystal's structure and ground state.", "The ground state's moments on uranium are the spins alone, without the orbital moments that spin–orbit coupling brings. The real moments on uranium, and their order, may be quite different, and in many such metals they vanish.", "The magnetic order is undecided, since most of the net moment is that of U spins, alone or in chains or layers, on which the other spins' couplings largely cancel, and no order was obtained that differs only in that these alternate.", "In its magnetic order, a distortion strains the crystal by up to 0.9% and shifts atoms by up to 0.02 Å, which is averaged out in the structure that is given."]}, "run_times": {"this_property": ["Our DFT code, r²SCAN single point with density of states (13 atoms, 8×8×8 k-mesh, 15×15×15 k-mesh for the density of states, spin-polarised): 1.7 min on 16 vCPUs (AMD EPYC)."]}}